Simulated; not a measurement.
{"series": "Knocking atoms off bare Al(110), then modified (added Cl: 12 in the cell, or 13.3 per nm²), along the normal", "what_changes": "the kicked atoms", "about": "These values are gathered from the members' own records, and the series may have further members that aren't given here. A pair of members is compared in the methods that have both. The methods disagree on it if two put it in opposite orders, each by more than any stated margin, and it's otherwise too close to tell if one is within that margin. Signs are counted likewise. A percentage is null where the mean size is within the margin. Agreement between methods doesn't show that they're right.", "quantities": [{"quantity": "the least kick that takes it off, in eV", "methods_and_checks": ["Molecular dynamics in r²SCAN in VASP, on few k-points, with each threshold found to within 3%. Where surfaces are compared, each has one site, chosen for its few bonds to the host, and beside a foreign atom if any is. It needn't be the easiest site. A group's atoms all get the same velocity, and the threshold for a recoil of just one of them could be quite different. A sample was searched again in other functionals. Three thresholds in r²SCAN were checked against electron-beam damage. A threshold's largest part is the energy to free an atom, which was checked by 24 elements' cohesive energies, without zero-point or spin–orbit terms. In r²SCAN those are a mean of 0.36 eV (6%) off, and the differences between elements 0.51 eV (25%), of which 94% have the right sign. The three thresholds meet the marks that were set beforehand, but those differences miss theirs, of 20%, so a comparison between elemental solids is rough."], "members": [{"member": "AlCl from atom 65, with 7 bonds to Al", "note": "Al₄Cl₁₀ leaves. Its own record lists doubts.", "r²SCAN": 5.88}, {"member": "AlCl₂ from atom 37, with 2 bonds to Cl", "note": "AlCl₃ leaves. Its own record lists doubts.", "r²SCAN": 2.71}, {"member": "Cl from atom 59, with 1 bond to Al", "note": "Cl₃Al leaves.", "r²SCAN": 3.33}]}, {"quantity": "the frozen removal energy, in eV", "methods_and_checks": ["In VASP, on few k-points. The energy to take the kicked atoms far away with every atom frozen, theirs and the slab's, as single points on the r²SCAN structure. The slab and the free atoms are each neutral, and each the lowest that a few starting spins led to. The other methods start from r²SCAN's electronic states, and only rVV10 has long-range dispersion. Nothing relaxes, so it's more than a desorption energy. It can't be measured."], "members": [{"member": "AlCl from atom 65, with 7 bonds to Al", "note": "Its own record lists doubts.", "r²SCAN": 4.1, "r²SCAN+rVV10": 4.39, "PBEsol": 4.02, "RPBE": 3.04}, {"member": "AlCl₂ from atom 37, with 2 bonds to Cl", "note": "Its own record lists doubts.", "r²SCAN": 3.47, "r²SCAN+rVV10": 3.77, "PBEsol": 3.42, "RPBE": 2.67}, {"member": "Cl from atom 59, with 1 bond to Al", "r²SCAN": 4.98, "r²SCAN+rVV10": 5.07, "PBEsol": 5.08, "RPBE": 4.63}], "agreement": {"margin": 0.1, "all methods": {"on_each_member's_sign": {"agree": 3, "disagree": 0}, "on_each_pair's_order": {"agree": 3, "disagree": 0}}, "r²SCAN+rVV10 against r²SCAN": {"on_each_member's_sign": {"agree": 3, "disagree": 0}, "on_each_pair's_order": {"agree": 3, "disagree": 0}, "mean_difference": 0.227, "mean_absolute_difference_as_percent_of_the_mean_size": 5.4, "mean_absolute_difference_in_changes_between_members_as_percent_of_their_mean_size": 13.9}, "PBEsol against r²SCAN": {"on_each_member's_sign": {"agree": 3, "disagree": 0}, "on_each_pair's_order": {"agree": 3, "disagree": 0}, "mean_difference": -0.01, "mean_absolute_difference_as_percent_of_the_mean_size": 1.8, "mean_absolute_difference_in_changes_between_members_as_percent_of_their_mean_size": 11.9}, "RPBE against r²SCAN": {"on_each_member's_sign": {"agree": 3, "disagree": 0}, "on_each_pair's_order": {"agree": 3, "disagree": 0}, "mean_difference": -0.737, "mean_absolute_difference_as_percent_of_the_mean_size": 17.6, "mean_absolute_difference_in_changes_between_members_as_percent_of_their_mean_size": 47.0}}}]}